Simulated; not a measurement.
{"material": "amorphous SiO₂/largely crystalline HfO₂ with an oxide layer of 75% Al and 25% P", "family": "dipole layers between amorphous silica and largely crystalline hafnia", "design": {"dopant": "Al", "codopant": "P", "share": 25}, "added_cations_1e14_per_cm2": {"Al": 5.44, "P": 1.81}, "method": "Learned potentials made this structure. NEP89 quenched the two films, and PET-MAD relaxed them, and then, with every mass set to 25 u, melted the middle of the stack at 5000 K, held it at 3200 K for 4.5 ps, cooled it to 1400 K in 9 ps and then to 100 K, and relaxed it. r²SCAN at 500 eV (PAW, Γ point, dipole correction) then relaxed it for up to 12 steps, towards 0.12 eV/Å. Atoms tagged 0 stayed where the potentials put them, and those tagged 2 moved as one body. The undoped stacks' and crystalline oxides' values were calculated beforehand in the DFT code, with the same PAW files. A threshold shift is the vacuum step of a blank, which is the same stack with a layer of HfO₂, less this stack's. In trials with P alone, no chain of bonds joined the silica to the hafnia in 3 of 16 cells. The shift of such a cell is that of two separate faces with the oxide between them, and not of a bonded gate stack.", "check_against_measurements": "This method missed its check: for six elements, differences between mean shifts were 0.32 V off, where 0.25 was allowed and predicting no change gives 0.44. That supports a large change's direction, and not its size. The other quantities are unchecked. Measured with Al alone, in other stacks: +40 mV for each 10¹⁴/cm² (Suarez-Segovia et al., IEEE Electron Device Letters), and +0.12 V for 0.56 nm of its oxide (Zheng et al., IEEE Transactions on Electron Devices, 2022). No measured shift was compared for P.", "limits": "There is no silicon channel, gate metal or fixed charge, and the layer was put at the interface by hand. The potentials have no explicit long-range electrostatics. PET-MAD's energies favour large dipoles more than r²SCAN's do, so it probably exaggerates differences between layers. The slab's free faces can set its gap. The melt's height is fixed by an assumed volume for each oxide, which the added thickness mostly repeats.", "note": "This is one small glass. Its step scatters from glass to glass by 0.6 to 1.2 V, depending on the layer, so only the mean of many is a prediction. A state's shares are as the DFT code divides it among the atoms, and another division would give other shares.", "zero_of_the_shifts": "The blank only adds HfO₂ to HfO₂, which should shift nothing, yet its vacuum step lies 0.26 ± 0.05 V from that of the stack with no layer, for an unknown cause. So the zero of these shifts is unsure by about that much, and those from the blank were mostly more negative than the measured ones.", "threshold_shift_of_all_cells_V": {"mean": 0.041, "standard_error": 0.094, "cells": 127, "mean_from_the_stack_with_no_layer": 0.302}, "r2SCAN": {"vacuum_step_hafnia_less_silica_eV": -2.182, "slab_gap_eV": 3.071, "highest_filled_state_shares": {"O": 0.94, "Si": 0.0, "Hf": 0.01, "Al": 0.05, "P": 0.0}, "lowest_empty_state_shares": {"O": 0.39, "Si": 0.0, "Hf": 0.61, "Al": 0.0, "P": 0.0}, "threshold_shift_V": 0.611, "largest_force_left_eV_per_angstrom": 0.117, "dopants": {"Al": {"effective_coordination_number": 3.88, "oxygen_bond_angstrom": 1.772, "share_of_its_oxygens_on_Si": 0.33, "share_of_its_oxygens_on_Hf": 0.39}, "P": {"effective_coordination_number": 3.78, "oxygen_bond_angstrom": 1.534, "share_of_its_oxygens_on_Si": 0.38, "share_of_its_oxygens_on_Hf": 0.25}}, "Si_O_Si_bridges": 44, "oxygens_on_one_Si": 8, "O_O_bonds": 0}, "structure_from_the_learned_potentials": {"cell_angstrom": [10.5, 10.5, 29.0], "elements": "O Si Si O O Si Si O O Si O O O O O O Si Si O O O O O Si O O O O O Si O O Si Si Si O O O O O Si O Si O O Si O Si O O O O O O Si Si Si O Si O Si O O O O O Si Si Si O O O O O O O Hf O O Hf Hf O Hf O Hf O O Hf O O O Hf O O Hf O Hf O O Hf O O O O Hf O O O Hf Hf O O O Hf O Hf O Hf O O O Hf O Hf O Hf O O O Hf O O Hf O O Hf O Hf O O O Hf O O O O Al P O O O Al P Al Al O Al O Al O O O O O O O", "tags": "0111011010010010000011001111000001011000110100110100011000110100110110001221211212112121121222211112112222122112222121112112211212111221221121221111111111111111111111", "positions_angstrom": [[3.617, 1.126, 7.485], [0.318, 0.677, 11.083], [7.008, 1.954, 14.302], [9.291, 1.296, 10.692], [2.63, 7.328, 5.658], [6.79, 5.512, 11.83], [2.641, 2.341, 11.538], [6.095, 4.151, 5.895], [7.165, 5.789, 13.452], [1.507, 3.139, 6.281], [9.418, 0.23, 6.112], [2.032, 8.378, 10.127], [2.141, 4.634, 6.042], [0.182, 6.115, 6.104], [6.053, 2.616, 10.19], [10.441, 2.784, 5.949], [6.279, 2.517, 6.086], [1.749, 6.162, 6.434], [7.219, 9.412, 6.964], [8.988, 1.961, 8.035], [4.158, 2.149, 12.131], [0.588, 2.88, 14.6], [2.459, 2.173, 5.384], [8.832, 9.543, 7.065], [5.78, 4.287, 12.032], [4.346, 8.559, 11.129], [8.87, 7.791, 10.871], [2.452, 6.889, 12.12], [9.32, 8.074, 6.669], [2.61, 7.685, 8.754], [4.846, 8.746, 6.425], [6.202, 2.205, 7.684], [6.778, 5.261, 6.886], [9.469, 8.594, 12.156], [9.443, 6.507, 7.04], [0.716, 0.754, 9.479], [6.689, 1.936, 12.718], [1.699, 2.822, 7.876], [9.465, 6.393, 8.672], [7.808, 2.2, 5.634], [0.945, 6.418, 12.4], [5.978, 6.642, 11.032], [3.26, 8.761, 6.202], [0.195, 5.833, 11.068], [5.09, 1.649, 5.369], [9.194, 1.832, 6.41], [2.899, 1.853, 10.026], [2.795, 8.418, 11.623], [9.324, 9.931, 8.563], [8.153, 5.308, 10.953], [3.969, 6.852, 9.068], [2.619, 8.9, 7.679], [6.53, 4.688, 8.386], [10.486, 9.727, 11.649], [5.631, 2.701, 11.759], [3.077, 2.262, 8.512], [6.088, 8.315, 7.331], [6.265, 6.781, 6.841], [9.302, 6.314, 10.319], [1.458, 1.292, 12.024], [3.602, 1.123, 5.854], [1.975, 3.726, 11.977], [8.343, 5.433, 6.541], [1.749, 6.509, 8.042], [8.462, 9.164, 13.248], [10.436, 7.55, 12.939], [5.746, 3.326, 8.763], [9.621, 0.93, 9.113], [5.09, 7.574, 10.073], [5.972, 8.356, 8.964], [3.092, 10.142, 5.351], [4.138, 3.494, 8.612], [0.214, 10.47, 14.863], [0.331, 7.867, 21.625], [0.38, 9.618, 23.58], [9.623, 9.881, 19.139], [1.746, 9.617, 22.105], [6.713, 6.051, 19.841], [5.819, 1.292, 15.138], [6.995, 2.61, 22.124], [0.234, 8.061, 19.475], [5.583, 0.865, 21.635], [8.149, 2.689, 18.262], [1.783, 0.921, 18.04], [9.586, 4.361, 23.216], [4.1, 6.079, 19.759], [8.438, 9.614, 23.645], [0.244, 4.236, 19.549], [1.59, 4.306, 18.087], [8.106, 4.36, 21.837], [6.609, 7.806, 17.907], [6.994, 6.111, 22.123], [3.181, 9.615, 23.639], [8.44, 6.114, 23.645], [1.745, 2.616, 22.102], [6.738, 9.527, 19.95], [5.305, 7.83, 19.492], [3.04, 10.222, 15.717], [9.553, 2.455, 19.695], [6.998, 9.612, 22.119], [1.538, 9.665, 19.976], [4.211, 9.628, 19.689], [5.624, 2.61, 23.596], [5.579, 4.36, 21.637], [1.744, 6.117, 22.105], [2.861, 7.867, 21.821], [6.731, 4.195, 17.905], [8.109, 7.862, 21.832], [9.585, 7.863, 23.215], [5.392, 4.367, 19.442], [9.136, 4.687, 18.525], [5.58, 7.856, 21.636], [8.439, 2.61, 23.649], [9.587, 0.864, 23.214], [5.625, 6.108, 23.596], [2.968, 9.609, 18.063], [0.329, 4.365, 21.624], [5.578, 0.801, 19.455], [4.073, 4.623, 17.71], [2.599, 5.86, 16.039], [0.382, 2.616, 23.581], [2.834, 2.708, 18.156], [4.302, 2.565, 19.482], [4.328, 4.364, 23.217], [5.624, 9.612, 23.586], [2.716, 6.191, 18.217], [1.205, 6.158, 19.866], [2.863, 0.864, 21.819], [6.759, 2.637, 19.989], [4.328, 7.863, 23.217], [9.058, 7.482, 18.592], [5.454, 5.161, 15.288], [0.374, 0.901, 19.506], [2.859, 4.369, 21.821], [0.381, 6.114, 23.582], [7.952, 9.366, 18.071], [0.334, 0.87, 21.623], [4.329, 0.863, 23.216], [8.4, 9.388, 16.222], [1.564, 2.624, 20.004], [8.111, 0.863, 21.829], [7.77, 6.056, 17.89], [3.182, 2.615, 23.632], [3.182, 6.117, 23.636], [1.132, 5.591, 13.89], [3.976, 7.817, 17.89], [1.743, 3.796, 13.737], [6.887, 5.076, 14.834], [8.466, 1.229, 14.582], [7.304, 3.563, 14.723], [9.541, 2.023, 16.991], [4.306, 0.984, 15.951], [1.294, 6.45, 15.355], [3.916, 4.377, 15.793], [10.142, 1.713, 15.351], [7.78, 5.768, 15.854], [8.962, 9.944, 14.701], [7.19, 0.844, 18.154], [1.844, 9.598, 14.513], [3.324, 3.965, 14.268], [2.469, 9.401, 12.847], [4.527, 0.495, 17.669], [0.107, 6.207, 16.181], [3.637, 2.577, 16.347], [1.528, 8.009, 17.991], [1.636, 7.882, 14.981]]}, "structure_after_r2SCAN": {"cell_angstrom": [10.5, 10.5, 29.0], "elements": "O Si Si O O Si Si O O Si O O O O O O Si Si O O O O O Si O O O O O Si O O Si Si Si O O O O O Si O Si O O Si O Si O O O O O O Si Si Si O Si O Si O O O O O Si Si Si O O O O O O O Hf O O Hf Hf O Hf O Hf O O Hf O O O Hf O O Hf O Hf O O Hf O O O O Hf O O O Hf Hf O O O Hf O Hf O Hf O O O Hf O Hf O Hf O O O Hf O O Hf O O Hf O Hf O O O Hf O O O O Al P O O O Al P Al Al O Al O Al O O O O O O O", "tags": "0111011010010010000011001111000001011000110100110100011000110100110110001221211212112121121222211112112222122112222121112112211212111221221121221111111111111111111111", "positions_angstrom": [[3.617, 1.126, 7.485], [0.398, 0.602, 10.999], [7.291, 1.93, 14.141], [9.37, 1.25, 10.696], [2.63, 7.328, 5.658], [6.86, 5.403, 11.695], [2.729, 2.22, 11.508], [6.095, 4.151, 5.895], [7.368, 5.78, 13.244], [1.507, 3.139, 6.281], [9.418, 0.23, 6.112], [2.093, 8.401, 10.121], [2.141, 4.634, 6.042], [0.182, 6.115, 6.104], [6.074, 2.585, 10.16], [10.441, 2.784, 5.949], [6.279, 2.517, 6.086], [1.749, 6.162, 6.434], [7.219, 9.412, 6.964], [8.988, 1.961, 8.035], [4.249, 2.034, 12.135], [0.896, 2.853, 14.601], [2.459, 2.173, 5.384], [8.832, 9.543, 7.065], [5.874, 4.192, 12.051], [4.443, 8.46, 11.158], [8.831, 7.686, 10.858], [2.462, 6.87, 12.075], [9.32, 8.074, 6.669], [2.61, 7.685, 8.754], [4.846, 8.746, 6.425], [6.202, 2.205, 7.684], [6.778, 5.261, 6.886], [9.505, 8.567, 12.038], [9.443, 6.507, 7.04], [0.755, 0.754, 9.396], [6.875, 1.857, 12.585], [1.699, 2.822, 7.876], [9.465, 6.393, 8.672], [7.808, 2.2, 5.634], [0.952, 6.417, 12.348], [6.012, 6.492, 10.898], [3.26, 8.761, 6.202], [0.216, 5.796, 11.038], [5.09, 1.649, 5.369], [9.194, 1.832, 6.41], [2.995, 1.748, 10.001], [2.878, 8.377, 11.58], [9.324, 9.931, 8.563], [8.2, 5.157, 10.809], [3.969, 6.852, 9.068], [2.619, 8.9, 7.679], [6.53, 4.688, 8.386], [10.584, 9.607, 11.466], [5.714, 2.612, 11.733], [3.077, 2.262, 8.512], [6.088, 8.315, 7.331], [6.265, 6.781, 6.841], [9.317, 6.236, 10.28], [1.529, 1.183, 11.975], [3.602, 1.123, 5.854], [2.048, 3.615, 11.878], [8.343, 5.433, 6.541], [1.749, 6.509, 8.042], [8.542, 9.286, 13.075], [10.432, 7.533, 12.894], [5.746, 3.326, 8.763], [9.641, 0.929, 9.097], [5.126, 7.513, 10.039], [5.972, 8.356, 8.964], [3.092, 10.142, 5.351], [4.138, 3.494, 8.612], [0.46, 10.444, 14.714], [0.661, 7.832, 21.273], [0.71, 9.583, 23.227], [9.931, 9.816, 18.884], [2.076, 9.581, 21.752], [7.056, 6.004, 19.516], [6.134, 1.24, 14.993], [7.324, 2.575, 21.771], [0.559, 8.047, 19.158], [5.913, 0.83, 21.282], [8.452, 2.654, 18.057], [2.103, 0.894, 17.679], [9.916, 4.326, 22.863], [4.436, 6.038, 19.442], [8.768, 9.579, 23.293], [0.579, 4.202, 19.207], [1.927, 4.248, 17.764], [8.436, 4.324, 21.484], [6.932, 7.75, 17.591], [7.324, 6.076, 21.771], [3.511, 9.58, 23.287], [8.77, 6.079, 23.293], [2.075, 2.58, 21.75], [7.053, 9.482, 19.625], [5.628, 7.79, 19.156], [3.317, 10.146, 15.514], [9.837, 2.47, 19.51], [7.328, 9.577, 21.766], [1.864, 9.674, 19.604], [4.55, 9.593, 19.381], [5.954, 2.575, 23.243], [5.909, 4.324, 21.284], [2.074, 6.082, 21.752], [3.19, 7.832, 21.468], [7.054, 4.152, 17.596], [8.439, 7.827, 21.479], [9.914, 7.828, 22.862], [5.703, 4.345, 19.107], [9.466, 4.593, 18.168], [5.91, 7.82, 21.284], [8.769, 2.574, 23.296], [9.917, 0.828, 22.862], [5.955, 6.073, 23.243], [3.254, 9.578, 17.799], [0.659, 4.33, 21.271], [5.881, 0.766, 19.129], [4.377, 4.575, 17.4], [2.831, 5.883, 15.802], [0.712, 2.581, 23.228], [3.171, 2.649, 17.839], [4.634, 2.548, 19.182], [4.658, 4.329, 22.865], [5.954, 9.577, 23.234], [3.027, 6.166, 17.923], [1.539, 6.118, 19.534], [3.193, 0.829, 21.466], [7.09, 2.606, 19.659], [4.658, 7.828, 22.865], [9.368, 7.434, 18.348], [5.73, 5.134, 15.091], [0.615, 0.918, 19.058], [3.189, 4.333, 21.469], [0.71, 6.079, 23.229], [8.27, 9.311, 17.822], [0.664, 0.835, 21.271], [4.659, 0.828, 22.863], [8.726, 9.311, 15.988], [1.877, 2.573, 19.64], [8.441, 0.827, 21.476], [8.127, 6.015, 17.599], [3.512, 2.58, 23.279], [3.512, 6.082, 23.284], [1.179, 5.556, 13.805], [4.288, 7.788, 17.591], [1.92, 3.813, 13.624], [7.148, 5.052, 14.612], [8.766, 1.268, 14.501], [7.577, 3.546, 14.504], [10.036, 1.755, 17.032], [4.568, 0.941, 15.677], [1.458, 6.422, 15.238], [4.179, 4.361, 15.516], [10.484, 1.63, 15.298], [8.087, 5.749, 15.578], [9.202, 9.97, 14.502], [7.499, 0.804, 17.858], [2.035, 9.551, 14.402], [3.524, 4.106, 13.998], [2.596, 9.399, 12.762], [4.775, 0.541, 17.406], [0.348, 6.132, 16.153], [3.902, 2.55, 15.982], [1.844, 7.982, 17.678], [1.712, 7.856, 14.834]]}, "run_times": ["melt and quench of 2 cells with the learned potential PET-MAD, 64 runs (166 atoms): 2,057 to 5,194 s each on 4 vCPUs (AMD EPYC, Intel Xeon).", "r²SCAN relaxation, 127 runs (166 atoms): 99 to 726 s each on 16 vCPUs (AMD EPYC, Intel Xeon).", "HSE06 single point, 4 runs (166 atoms): 439 to 823 s each on 16 vCPUs (AMD EPYC, Intel Xeon)."]}